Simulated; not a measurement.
{"formula": "K2GeAs2", "space_group": "Ibam", "property": "point defect", "of": {"defect": "Al on Ge's site"}, "method": {"name": "HSE06 supercell at one k-point, with the atoms held where r²SCAN+rVV10 left them after a search in PBEsol, and corrected for its size", "program": "VASP 6.6.1, with our DFT code for the band gap and the permittivities, and pydefect 0.10.1 for the correction"}, "notes": ["Charges from +1 to −1 were calculated, in a supercell of 50 atoms whose images lie 12.3 Å apart. There, at one mean-value k-point, away from Γ, VASP relaxed nine defect structures with PBEsol, and then, with r²SCAN+rVV10, the best at each charge that the defect held. A relaxation stops, often at its first step in the second functional, once it is predicted to gain under 4 meV more in the first or 8 meV in the second, and that gain is counted. One that runs out of steps may have up to 50 meV left. The size correction (after Kumagai and Oba) uses a static permittivity of 7.2 to 16.5 by axis.", "Only the nearest neighbours are listed, so longer bonds may be left out."], "caution": "Some of these results are doubtful; see the notes after them.", "structure": {"cell": {"a": 6.957, "b": 13.291, "c": 6.528}, "sites": [["K", "8j", 0.1662, 0.3575, 0], ["Ge", "4a", 0, 0, 0.25], ["As", "8j", 0.1736, 0.1039, 0]], "relaxed_in": "r²SCAN+rVV10", "starting_structure": "a measured one from the Crystallography Open Database"}, "values": {"host_band_gap_eV": 1.57, "stable_charges": [0, -1], "transition_levels": [{"charges": "0/-1", "above_valence_band_eV": null, "below_conduction_band_eV": null}]}, "ground_state": {"method": "r²SCAN+rVV10", "program": "our DFT code", "energy_above_hull_meV_per_atom": 0, "magnetic_order": "none"}, "notes_on_the_results": {"notes": ["VASP then ran HSE06 on three of the defect's structures and on the perfect cell, with the atoms held. Those are the states that were stable in r²SCAN or might become so, and the hybrid hasn't tested any other charge. The valence-band top is the perfect cell's highest level, moved by r²SCAN's step from its k-point to the true top, and the gap of 1.6 eV is HSE06's by our DFT code.", "A carrier that is widely spread in r²SCAN isn't shown to be localised in the hybrid. In so small a cell its exchange with itself and the size correction then make its level too deep, so that isn't settled. In our tests such acceptors came out 0.15 to 0.35 eV deeper than measured.", "As the Fermi level rises through the gap, the defect's charge goes from 0 to −1. (0/−1) isn't settled, and came out 0.32 eV above the valence-band top and 1.26 eV below the conduction-band bottom. No positive state was found to be stable in the gap (though the crossing (+1/0) lies only 0.20 eV inside the valence band).", "Counting from the valence-band top, the study from r²SCAN+rVV10's energies, in the same gap, has (0/−1) not settled.", "At a charge of −1, it has 4 As at 2.49 Å, where Ge had 4 As at 2.46 Å. At a charge of 0, with one unpaired electron and 58% of the atoms' spin on four As, it has 4 As at 2.48 Å, where Ge had 4 As at 2.46 Å.", "At a charge of 0 the structure wasn't relaxed in the hybrid, and may spread the hole too far in so polar a crystal, so its level may be deeper.", "The remaining notes are on the crystal's structure and ground state.", "At its size, the gap in r²SCAN+rVV10 is typically 20 to 40% too narrow, by our tests, and can be under half the real one."], "on_the_method": {"known_error": "Only two deep acceptors' levels were checked, which were 0.06 and 0.13 eV deeper than measured."}}, "run_times": {"this_property": ["Our DFT code, r²SCAN single point, 2 runs (10 atoms): 6 s (32 k-points) and 16 s (128 k-points) on 4 vCPUs (AMD EPYC).", "Our DFT code, r²SCAN single point with band energies, 3 runs (10 atoms, 32 k-points): from 12 s (bands at 17 k-points) to 22 s (bands at 61 k-points) on 4 vCPUs (AMD EPYC), summing to 46 s.", "Our DFT code, HSE06 single point with band energies (10 atoms, 48 k-points, bands at 2 k-points): 22 min on 16 vCPUs (Intel Xeon).", "Our DFT code, r²SCAN single point with band energies (10 atoms, 75 k-points, bands at 4 k-points): 14 s on 4 vCPUs (Intel Xeon).", "Our DFT code, r²SCAN DFPT Γ-point phonons, permittivity and Born charges with their ground state (10 atoms, 75 k-points, further k-points of its own for the field's response): 53 s on 16 vCPUs (Intel Xeon).", "pydefect, finite-size charge corrections, 16 runs: 2 to 3 s each on 4 vCPUs, summing to 35 s.", "Its runs, timed or not, include those on the perfect crystal, and the semilocal search for the defect's structures."]}}